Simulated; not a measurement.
{"formula": "Nb4Co5Sb5", "space_group": "I-4", "property": "Bader charges", "method": {"name": "r²SCAN, with Bader's analysis of the density", "program": "our DFT code", "known_error": "In our tests on over 100 crystals, our DFT code's and VASP's mean charges of an element differed by 0.01 e in the median, and by about 0.3 e at most, in perchlorates, where our DFT code's match a calculation with all the electrons."}, "notes": ["Sites are numbered by element in the order of the structure's list, and are given only where an element's atoms differ by 0.05 e or more.", "A Bader charge is not an oxidation state: in a salt it's usually smaller, and in an alloy it also counts how the atoms share the space.", "Our own script averages the atoms' charges, and gives any maximum of the density on a bond between two like atoms of a non-metal or metalloid to those atoms.", "The values leave out spin–orbit coupling."], "caution": "The crystal's structure or ground state is in some doubt; see the notes after the results.", "structure": {"cell": {"a": 9.275, "c": 5.918}, "sites": [["Nb", "8g", 0.0964, 0.199, 0.2553], ["Co", "2a", 0, 0, 0], ["Co", "8g", 0.1075, 0.7132, 0.4776], ["Sb", "2c", 0, 0.5, 0.25], ["Sb", "8g", 0.0913, 0.218, 0.7562]], "relaxed_in": "r²SCAN", "starting_structure": "a calculated one from the Open Quantum Materials Database"}, "values": {"mean_charges_e": {"Nb": 1.18, "Co": -0.71, "Sb": -0.24}, "charges_of_unlike_sites_e": {"Co1": -0.82, "Co2": -0.68, "Sb1": -0.28, "Sb2": -0.22}, "mean_basin_volumes_Å3": {"Nb": 14.8, "Co": 14.7, "Sb": 24.3}}, "ground_state": {"method": "r²SCAN", "program": "our DFT code", "energy_above_hull_meV_per_atom": 0, "magnetic_order": "none"}, "notes_on_the_results": {"notes": ["The remaining notes are on the crystal's structure and ground state.", "Without spin–orbit coupling, a narrow gap in r²SCAN of a compound of Sb, Te, Hg or Tl can be too wide as well as too narrow."]}, "run_times": {"this_property": ["Our DFT code, r²SCAN single point with Bader charges (14 atoms, 160 k-points): 71 s on 4 vCPUs (AMD EPYC)."]}}